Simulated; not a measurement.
{"formula": "Ca3W2Si3O12", "space_group": "Ia-3d", "property": "electric field gradients and quadrupole couplings", "method": {"name": "r²SCAN+U (U = 3 eV on W)", "program": "dft", "known_error": "In our tests on 74 crystals, none a known magnet or with a U, 83 quadrupole couplings lay typically 10% from the measured ones, but small ones can be far off, and in four salts with nearly degenerate d orbitals Fe's Mössbauer splittings were mostly 1.6 to 3 times too large."}, "notes": ["The gradients are for atoms at rest. Vzz is the tensor's principal value of largest size. A coupling is the size of eQVzz/h, for the isotope's tabulated quadrupole moment Q (Stone, IAEA, INDC(NDS)-0833, 2021).", "Spin–orbit coupling is left out, which can move the gradients at and beside W. In our tests it moved some heavy elements' by next to nothing, and Bi's in Bi₂Se₃ by over half.", "We haven't compared a gradient at W with measurement, so the known error doesn't cover it.", "The gradients are those of the magnetic state, whose order, uneven filling of the orbitals or slight distortion can give a site a gradient or an asymmetry that the structure's symmetry forbids. Where it makes a site's atoms differ, the largest is given. An NQR line leaves out the hyperfine field of that order, which would split it.", "The remaining notes are on the crystal's structure and ground state.", "The gap in r²SCAN+U may be too narrow, but a U on Mo or W can also open a gap in a crystal that is really a metal.", "The magnetic orders were compared without spin–orbit coupling, which is strong on W, and can change which is lowest.", "r²SCAN+U can choose the wrong magnetic order, or give one to a crystal that really has none."], "caution": "The crystal's structure or ground state is in some doubt; see the notes after the results.", "values": {"sites": {"Ca": {"Vzz_1e21_V_per_m2": -3.17, "asymmetry": 0.49, "isotope": "43Ca", "quadrupole_coupling_size_MHz": 3.13, "highest_NQR_line_MHz": 0.654}, "W": {"Vzz_1e21_V_per_m2": 6.42, "asymmetry": 0.0}, "Si": {"Vzz_1e21_V_per_m2": -1.54, "asymmetry": 0.0}, "O": {"Vzz_1e21_V_per_m2": 6.61, "asymmetry": 0.54, "Vzz_axis": "at 15° to its shortest bond (to Si)", "isotope": "17O", "quadrupole_coupling_size_MHz": 4.09, "highest_NQR_line_MHz": 1.17}}}, "structure": {"cell": {"a": 12.303}, "sites": [["Ca", "24c", 0.125, 0, 0.25], ["W", "16a", 0, 0, 0], ["Si", "24d", 0.375, 0, 0.25], ["O", "96h", 0.0412, 0.0517, 0.66]], "relaxed_in": "r²SCAN+U (U = 3 eV on W)", "starting_structure": "a calculated one from the Alexandria database"}, "ground_state": {"method": "r²SCAN+U", "program": "dft", "energy_above_hull_meV_per_atom": 51, "magnetic_order": "antiferromagnetic"}, "notes_on_the_results": {"notes": ["By Löwdin's projections, O's p orbital along the axis of Vzz holds 1.61 electrons, and the two across it 1.77 each on average. These counts move charge from anions to cations, so they compare only between sites with like neighbours, and to about 0.03 electron. In our tests an imbalance of under 0.2 electron followed the gradient poorly.", "The remaining notes are on the crystal's structure and ground state.", "The lowest calculated mixture of competing phases rests on the fitted energy of W, with which that metal's compounds are usually off by 0.1 eV for each of its atoms, and seldom by over 0.3. Alloys and other metal-rich compounds of W are left out in r²SCAN+U, and one of them might lower the mixture."]}, "run_times": {"this_property": ["r²SCAN+U single point with electric field gradients (80 atoms, 4×4×4 k-mesh, spin-polarised): 33 s on 16 vCPUs (AMD EPYC).", "r²SCAN+U single point (80 atoms, 4×4×4 k-mesh, spin-polarised): 2.7 min on 16 vCPUs (Intel Xeon).", "Together these used 52 vCPU-minutes."]}}